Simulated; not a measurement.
{"material": "amorphous SiO₂/largely crystalline HfO₂ with an oxide layer of 75% Sc and 25% Al", "family": "dipole layers between amorphous silica and largely crystalline hafnia", "design": {"dopant": "Sc", "codopant": "Al", "share": 25}, "added_cations_1e14_per_cm2": {"Al": 1.81, "Sc": 5.44}, "method": "Learned potentials made this structure. NEP89 quenched the two films, and PET-MAD relaxed them, and then, with every mass set to 25 u, melted the middle of the stack at 5000 K, held it at 3200 K for 4.5 ps, cooled it to 1400 K in 9 ps and then to 100 K, and relaxed it. r²SCAN at 500 eV (PAW, Γ point, dipole correction) then relaxed it for up to 12 steps, towards 0.12 eV/Å. Atoms tagged 0 stayed where the potentials put them, and those tagged 2 moved as one body. The undoped stacks' and crystalline oxides' values were calculated beforehand in the DFT code, with the same PAW files. A threshold shift is the vacuum step of a blank, which is the same stack with a layer of HfO₂, less this stack's.", "check_against_measurements": "This method missed its check: for six elements, differences between mean shifts were 0.32 V off, where 0.25 was allowed and predicting no change gives 0.44. That supports a large change's direction, and not its size. The other quantities are unchecked. Measured with Al alone, in other stacks: +40 mV for each 10¹⁴/cm² (Suarez-Segovia et al., IEEE Electron Device Letters), and +0.12 V for 0.56 nm of its oxide (Zheng et al., IEEE Transactions on Electron Devices, 2022). Measured with Sc alone, in other stacks: −0.05 V for a whole film of its oxide, with fixed charge taken out (Adachi et al., ECS Transactions 11(4), 157, 2007).", "limits": "There is no silicon channel, gate metal or fixed charge, and the layer was put at the interface by hand. The potentials have no explicit long-range electrostatics. PET-MAD's energies favour large dipoles more than r²SCAN's do, so it probably exaggerates differences between layers. The slab's free faces can set its gap. The melt's height is fixed by an assumed volume for each oxide, which the added thickness mostly repeats.", "note": "This is one small glass. Its step scatters from glass to glass by 0.6 to 1.2 V, depending on the layer, so only the mean of many is a prediction. A state's shares are as the DFT code divides it among the atoms, and another division would give other shares.", "zero_of_the_shifts": "The blank only adds HfO₂ to HfO₂, which should shift nothing, yet its vacuum step lies 0.26 ± 0.05 V from that of the stack with no layer, for an unknown cause. So the zero of these shifts is unsure by about that much, and those from the blank were mostly more negative than the measured ones. This layer's mean shift is negative from the blank and positive from the stack with no layer, so the calculation doesn't show which way it moves a threshold.", "threshold_shift_of_all_cells_V": {"mean": -0.063, "standard_error": 0.067, "cells": 127, "mean_from_the_stack_with_no_layer": 0.198}, "r2SCAN": {"vacuum_step_hafnia_less_silica_eV": -0.798, "slab_gap_eV": 4.17, "highest_filled_state_shares": {"Si": 0.0, "O": 0.94, "Hf": 0.05, "Sc": 0.01, "Al": 0.0}, "lowest_empty_state_shares": {"Si": 0.01, "O": 0.41, "Hf": 0.48, "Sc": 0.1, "Al": 0.0}, "threshold_shift_V": -1.119, "largest_force_left_eV_per_angstrom": 0.092, "dopants": {"Al": {"effective_coordination_number": 3.88, "oxygen_bond_angstrom": 1.763, "share_of_its_oxygens_on_Si": 0.71, "share_of_its_oxygens_on_Hf": 0.57}, "Sc": {"effective_coordination_number": 4.75, "oxygen_bond_angstrom": 2.081, "share_of_its_oxygens_on_Si": 0.48, "share_of_its_oxygens_on_Hf": 0.57}}, "Si_O_Si_bridges": 40, "oxygens_on_one_Si": 16, "O_O_bonds": 0}, "structure_from_the_learned_potentials": {"cell_angstrom": [10.5, 10.5, 28.0], "elements": "Si Si O O Si O Si O O O O O Si O O O Si O O O O Si O O Si O O O O O Si O O O O O O Si O O Si O O O Si O O O O O O Si O Si O O O Si O Si Si O Si Si Si Si Si O Si O Si O O O O Hf O Hf O O Hf O O Hf Hf Hf O Hf Hf O Hf O O O O O O O O Hf Hf O O O Hf Hf O Hf O O O O O Hf O O Hf Hf O O O Hf O O O O O Hf O O O Hf Hf O O O O Hf Hf Hf O O O O Sc Al Sc O O Sc O Sc Sc O O O Al O O O Sc O O O", "tags": "11101100101010010100111100111001100011101110011100100000011110100000011022212222111112112111122221212221221222112112221111211121112221221121212111111111111111111111", "positions_angstrom": [[10.126, 8.61, 10.892], [10.329, 6.092, 14.667], [9.69, 7.436, 9.819], [8.092, 8.083, 7.54], [0.223, 2.874, 8.818], [9.231, 8.657, 12.244], [3.524, 4.917, 7.566], [3.116, 3.634, 6.621], [1.632, 1.007, 12.67], [4.098, 6.416, 5.074], [3.88, 5.39, 12.647], [0.769, 2.7, 5.645], [1.097, 0.944, 14.213], [2.774, 8.664, 6.044], [2.64, 6.227, 7.207], [7.72, 1.451, 9.462], [5.498, 5.743, 5.706], [0.628, 4.251, 9.564], [1.29, 6.825, 5.118], [4.812, 10.078, 5.638], [5.358, 9.68, 9.998], [5.257, 5.953, 12.079], [3.51, 7.573, 14.095], [3.298, 0.652, 10.626], [6.309, 0.128, 5.832], [5.06, 5.32, 7.212], [10.019, 3.382, 12.106], [6.994, 7.584, 10.186], [3.312, 4.58, 9.122], [6.863, 2.955, 7.275], [2.055, 2.389, 6.601], [5.127, 1.679, 9.038], [6.556, 9.255, 12.377], [10.346, 6.828, 7.459], [1.585, 2.335, 8.159], [8.13, 5.674, 8.553], [0.685, 9.991, 14.698], [9.199, 2.335, 12.928], [8.745, 0.953, 11.941], [6.619, 6.899, 5.65], [2.161, 4.382, 10.234], [10.227, 1.863, 9.934], [9.559, 9.913, 10.02], [3.594, 10.123, 8.073], [2.75, 7.057, 5.813], [10.142, 7.603, 15.261], [5.931, 5.337, 10.702], [8.445, 5.492, 11.179], [6.418, 1.572, 5.073], [9.166, 7.465, 5.218], [8.378, 10.158, 14.613], [3.431, 10.082, 6.466], [10.021, 4.987, 5.708], [7.791, 7.989, 5.933], [2.642, 0.963, 6.103], [6.151, 4.342, 5.099], [6.517, 0.387, 7.417], [5.962, 8.559, 10.965], [1.15, 8.38, 11.341], [4.302, 0.294, 9.411], [2.891, 1.686, 11.849], [9.66, 3.036, 7.628], [7.369, 5.944, 10.121], [9.029, 7.041, 8.379], [10.364, 6.546, 5.848], [6.956, 3.012, 5.642], [6.589, 1.735, 8.302], [8.534, 3.008, 5.246], [9.867, 3.431, 6.053], [2.429, 3.056, 11.09], [9.015, 0.893, 10.254], [7.341, 9.453, 5.38], [5.984, 7.361, 22.921], [8.376, 9.11, 20.914], [3.176, 0.36, 22.869], [7.928, 5.471, 18.849], [5.655, 2.111, 21.11], [9.793, 0.357, 21.399], [5.983, 0.361, 22.921], [3.127, 9.112, 20.912], [5.347, 8.269, 14.08], [2.648, 4.053, 15.139], [4.264, 3.898, 19.182], [3.017, 1.984, 18.81], [8.703, 2.234, 18.708], [7.128, 9.11, 22.499], [9.58, 7.389, 19.243], [5.884, 3.429, 17.287], [4.542, 7.361, 21.394], [4.221, 2.032, 17.182], [8.319, 9.03, 18.8], [0.549, 5.449, 16.021], [5.262, 4.305, 15.351], [5.655, 5.61, 21.109], [3.126, 2.112, 20.912], [0.734, 0.357, 22.925], [3.126, 5.614, 20.912], [5.226, 9.89, 15.097], [8.424, 3.862, 22.873], [10.415, 7.106, 17.362], [1.88, 5.608, 22.499], [5.983, 3.862, 22.923], [0.404, 9.109, 21.111], [6.247, 6.306, 13.319], [7.129, 5.61, 22.5], [1.879, 2.108, 22.499], [7.629, 3.732, 16.213], [7.128, 2.11, 22.5], [0.734, 3.859, 22.927], [3.175, 3.86, 22.868], [9.616, 9.025, 17.161], [4.206, 7.283, 19.298], [8.376, 2.112, 20.915], [5.534, 7.429, 17.682], [7.017, 7.35, 19.109], [3.176, 7.361, 22.87], [9.792, 7.358, 21.4], [4.543, 3.862, 21.395], [4.357, 0.355, 19.25], [9.569, 3.992, 19.278], [7.101, 3.566, 18.932], [3.001, 5.524, 18.697], [0.404, 5.609, 21.113], [5.957, 1.77, 15.524], [6.22, 5.466, 17.606], [7.126, 1.433, 17.565], [0.403, 2.109, 21.114], [2.853, 9.16, 18.819], [6.699, 9.289, 17.605], [1.86, 0.365, 18.565], [0.736, 7.358, 22.924], [1.88, 9.107, 22.498], [9.792, 3.858, 21.4], [7.836, 2.624, 13.687], [8.425, 7.361, 22.874], [8.425, 0.359, 22.872], [1.93, 3.716, 18.076], [5.418, 0.209, 16.906], [4.543, 0.362, 21.396], [8.041, 1.905, 15.574], [5.654, 9.111, 21.109], [9.228, 0.332, 19.299], [8.376, 5.613, 20.914], [3.788, 6.083, 17.014], [10.254, 5.244, 11.708], [8.186, 9.862, 12.878], [4.049, 2.536, 14.822], [1.706, 7.322, 18.389], [2.038, 1.681, 15.294], [7.162, 5.464, 15.23], [10.139, 1.807, 14.18], [2.352, 7.105, 12.379], [1.098, 3.391, 16.276], [1.78, 5.695, 11.061], [4.104, 9.056, 17.318], [6.038, 7.251, 15.649], [9.765, 9.319, 15.386], [0.785, 6.15, 13.356], [8.946, 5.43, 14.238], [4.018, 1.977, 12.945], [3.779, 5.607, 15.003], [4.791, 7.585, 11.632], [9.697, 2.207, 16.878], [8.728, 6.086, 17.132]]}, "structure_after_r2SCAN": {"cell_angstrom": [10.5, 10.5, 28.0], "elements": "Si Si O O Si O Si O O O O O Si O O O Si O O O O Si O O Si O O O O O Si O O O O O O Si O O Si O O O Si O O O O O O Si O Si O O O Si O Si Si O Si Si Si Si Si O Si O Si O O O O Hf O Hf O O Hf O O Hf Hf Hf O Hf Hf O Hf O O O O O O O O Hf Hf O O O Hf Hf O Hf O O O O O Hf O O Hf Hf O O O Hf O O O O O Hf O O O Hf Hf O O O O Hf Hf Hf O O O O Sc Al Sc O O Sc O Sc Sc O O O Al O O O Sc O O O", "tags": "11101100101010010100111100111001100011101110011100100000011110100000011022212222111112112111122221212221221222112112221111211121112221221121212111111111111111111111", "positions_angstrom": [[10.09, 8.653, 10.811], [10.204, 6.158, 14.424], [9.678, 7.383, 9.839], [8.092, 8.083, 7.54], [0.224, 2.862, 8.805], [9.194, 8.695, 12.157], [3.524, 4.917, 7.566], [3.116, 3.634, 6.621], [1.549, 1.027, 12.506], [4.098, 6.416, 5.074], [3.735, 5.418, 12.398], [0.769, 2.7, 5.645], [1.001, 0.974, 14.035], [2.774, 8.664, 6.044], [2.64, 6.227, 7.207], [7.722, 1.495, 9.436], [5.498, 5.743, 5.706], [0.572, 4.275, 9.482], [1.29, 6.825, 5.118], [4.812, 10.078, 5.638], [5.366, 9.754, 9.925], [5.126, 5.969, 11.868], [3.395, 7.607, 13.883], [3.218, 0.698, 10.507], [6.309, 0.128, 5.832], [5.06, 5.32, 7.212], [9.958, 3.425, 11.899], [6.946, 7.594, 10.069], [3.289, 4.595, 9.113], [6.863, 2.955, 7.275], [2.055, 2.389, 6.601], [5.115, 1.723, 9.002], [6.516, 9.248, 12.237], [10.346, 6.828, 7.459], [1.585, 2.335, 8.159], [8.13, 5.674, 8.553], [0.582, 10.021, 14.503], [9.143, 2.399, 12.744], [8.73, 0.952, 11.826], [6.619, 6.899, 5.65], [2.09, 4.448, 10.18], [10.272, 1.782, 9.871], [9.451, 9.873, 9.877], [3.594, 10.123, 8.073], [2.75, 7.057, 5.813], [9.979, 7.663, 15.001], [5.799, 5.361, 10.492], [8.273, 5.47, 11.143], [6.418, 1.572, 5.073], [9.166, 7.465, 5.218], [8.264, 10.237, 14.44], [3.431, 10.082, 6.466], [10.021, 4.987, 5.708], [7.791, 7.989, 5.933], [2.642, 0.963, 6.103], [6.151, 4.342, 5.099], [6.517, 0.387, 7.417], [5.919, 8.572, 10.835], [1.131, 8.536, 11.196], [4.286, 0.345, 9.367], [2.804, 1.728, 11.716], [9.66, 3.036, 7.628], [7.274, 5.943, 10.03], [9.029, 7.041, 8.379], [10.364, 6.546, 5.848], [6.956, 3.012, 5.642], [6.589, 1.735, 8.302], [8.534, 3.008, 5.246], [9.867, 3.431, 6.053], [2.313, 3.114, 11.026], [9.013, 0.878, 10.167], [7.341, 9.453, 5.38], [5.785, 7.401, 22.579], [8.178, 9.15, 20.572], [2.978, 0.4, 22.526], [7.743, 5.527, 18.525], [5.456, 2.151, 20.768], [9.595, 0.397, 21.057], [5.785, 0.401, 22.579], [2.928, 9.152, 20.57], [5.223, 8.316, 13.865], [2.435, 4.084, 14.813], [4.097, 3.939, 18.836], [2.805, 2.006, 18.478], [8.504, 2.284, 18.409], [6.929, 9.15, 22.156], [9.372, 7.395, 18.924], [5.682, 3.498, 17.048], [4.343, 7.401, 21.052], [4.038, 2.088, 16.871], [8.131, 9.076, 18.488], [0.395, 5.507, 15.78], [5.074, 4.347, 15.106], [5.456, 5.65, 20.767], [2.927, 2.152, 20.57], [0.536, 0.397, 22.582], [2.927, 5.654, 20.57], [5.037, 9.943, 14.829], [8.226, 3.902, 22.531], [10.225, 7.138, 17.084], [1.681, 5.648, 22.157], [5.785, 3.902, 22.581], [0.206, 9.149, 20.769], [6.11, 6.298, 13.106], [6.93, 5.65, 22.157], [1.681, 2.148, 22.157], [7.448, 3.786, 15.965], [6.93, 2.15, 22.158], [0.535, 3.899, 22.585], [2.976, 3.9, 22.525], [9.475, 9.067, 16.913], [4.01, 7.328, 18.971], [8.177, 2.152, 20.573], [5.359, 7.487, 17.384], [6.828, 7.401, 18.801], [2.977, 7.401, 22.528], [9.593, 7.398, 21.057], [4.344, 3.902, 21.053], [4.172, 0.406, 18.899], [9.392, 4.048, 18.935], [6.917, 3.639, 18.66], [2.811, 5.556, 18.366], [0.205, 5.649, 20.77], [5.801, 1.802, 15.239], [6.036, 5.526, 17.304], [6.917, 1.498, 17.309], [0.205, 2.149, 20.772], [2.65, 9.175, 18.48], [6.522, 9.358, 17.312], [1.674, 0.392, 18.232], [0.537, 7.398, 22.582], [1.682, 9.147, 22.156], [9.593, 3.898, 21.058], [7.751, 2.686, 13.439], [8.226, 7.401, 22.532], [8.227, 0.399, 22.53], [1.752, 3.746, 17.755], [5.23, 0.265, 16.644], [4.345, 0.402, 21.054], [7.85, 1.962, 15.318], [5.456, 9.151, 20.766], [9.036, 0.376, 18.97], [8.177, 5.653, 20.572], [3.614, 6.137, 16.704], [10.122, 5.319, 11.56], [8.114, 9.898, 12.728], [3.9, 2.579, 14.624], [1.521, 7.353, 18.085], [1.93, 1.699, 15.126], [7.036, 5.506, 14.992], [10.083, 1.888, 13.993], [2.265, 7.199, 12.185], [0.897, 3.427, 15.967], [1.657, 5.809, 10.886], [3.922, 9.089, 17.006], [5.981, 7.333, 15.392], [9.648, 9.38, 15.173], [0.705, 6.236, 13.158], [8.854, 5.469, 13.949], [3.965, 1.995, 12.764], [3.587, 5.619, 14.72], [4.703, 7.626, 11.443], [9.511, 2.244, 16.598], [8.52, 6.148, 16.782]]}, "run_times": ["melt and quench of 2 cells with the learned potential PET-MAD, 64 runs (164 atoms): 2,057 to 5,938 s each on 4 vCPUs (AMD EPYC, Intel Xeon).", "r²SCAN relaxation, 128 runs (164 atoms): 103 to 852 s each on 16 vCPUs (AMD EPYC, Intel Xeon).", "HSE06 single point, 4 runs (164 atoms): 403 to 654 s each on 16 vCPUs (AMD EPYC)."]}